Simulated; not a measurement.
{"formula": "La3AsNS", "space_group": "P2_1/m", "property": "band gap", "method": {"name": "HSE06, without phonons or spin–orbit coupling", "program": "dft", "known_error": "In our tests HSE06 closed several narrow gaps, of up to 0.3 eV, and an optical one of 0.75 eV. A zero can also be false where the real crystal has a lower symmetry."}, "notes": ["The calculation keeps the crystal's symmetry, so it could miss a gap that needs orbitals or charges to order, or atoms to pair."], "values": {"band_gap_eV": 0.0}, "structure": {"cell": {"a": 8.645, "b": 4.15, "c": 9.322, "beta": 101.08}, "sites": [["La", "2e", 0.0849, 0.25, 0.3247], ["La", "2e", 0.3239, 0.25, 0.9857], ["La", "2e", 0.597, 0.25, 0.3465], ["As", "2e", 0.676, 0.25, 0.7054], ["N", "2e", 0.5927, 0.25, 0.105], ["S", "2e", 0.1503, 0.25, 0.643]], "relaxed_in": "r²SCAN+rVV10", "starting_structure": "a calculated one from the Alexandria database"}, "ground_state": {"method": "r²SCAN+rVV10", "program": "dft", "energy_above_hull_meV_per_atom": 126, "band_gap_eV": 0.0, "magnetic_order": "none"}, "run_times": {"this_property": ["HSE06 single point with band energies (12 atoms, 48 k-points, bands at 8 k-points): 34 s on 16 vCPUs (AMD EPYC)."]}}